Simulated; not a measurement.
{"formula": "CoIr3Ga4", "space_group": "I4/mmm", "property": "orbital make-up of the electronic states", "method": {"name": "r²SCAN, with Löwdin's projections of the states", "program": "our DFT code", "known_error": "In our tests on 61 crystals, our DFT code and VASP agreed within 0.05 eV on a centre and 1 point on a share nine times in ten, but another choice of orbitals often changes a share by 10 to 60% of itself, and typically moves a centre by 0.1 eV, or by 0.3 for an early metal's d and 0.7 for a metal's p."}, "notes": ["Our DFT code projects the states on free atoms' orbitals, made orthogonal by Löwdin's method, and our own script averages over energy, so counts and shares are approximate.", "A shell's centre is the mean energy of the middle 80% of its filled states, over all its element's atoms, and its marks are the means around their 10% and 90% points. Its count includes its share of the bonds, so a formally empty shell has one too.", "Energies are from the Fermi level, and states are counted down to −12 eV, or −17 for Ga 4s and Ga 4p. A shell may have gaps between its marks, so its centre is a mean and needn't be a level. Weight in a distant band can pull a mark far out, and the centre too.", "Densities of states are of both spins, and are converged to about 5%, except beside narrow peaks and in dips. Those at the Fermi level are averaged over about 0.1 eV, so beside a steep edge they take in its tail.", "The rest of the states lies in shells that aren't named, such as most elements' outer s, or in no orbital, as between the atoms. Most metals' empty p shells aren't projected on, so their neighbours' counts and shares take in part of that weight.", "These states are calculated without spin–orbit coupling, which would split Ir 5d.", "The remaining notes are on the crystal's structure and ground state.", "r²SCAN puts the magnetic metals Cr, Fe and Co too low in energy beside many of their compounds, so one that has been made can seem unstable, most of all where that element is among its competing phases.", "r²SCAN can give a metal moments that are too large, or that the real one lacks, and can choose the wrong order."], "values": {"filled_shells": {"Co 3d": {"electrons_per_atom": 7.9, "centre_eV": -2.18, "lower_mark_eV": -4.2, "upper_mark_eV": -1.0}, "Ir 5d": {"electrons_per_atom": 8.1, "centre_eV": -3.51, "lower_mark_eV": -6.4, "upper_mark_eV": -1.5}, "Ga 4s": {"electrons_per_atom": 1.0, "centre_eV": -8.46, "lower_mark_eV": -11.2, "upper_mark_eV": -4.7}, "Ga 4p": {"electrons_per_atom": 2.2, "centre_eV": -5.25, "lower_mark_eV": -9.6, "upper_mark_eV": -1.7}}, "states_at_the_fermi_level_per_eV_per_atom": 0.25, "mean_states_per_eV_per_atom_in_ranges_from_the_fermi_level": {"−1.5 to 0 eV": 0.48, "−0.3 to 0 eV": 0.21, "0 to 0.3 eV": 0.3, "0 to 1.5 eV": 0.44}, "shares_at_the_fermi_level_percent": {"Ir 5d": 46, "Ga 4p": 21, "Co 3d": 14, "Ga 4s": 8, "the rest": 10}, "states_at_the_fermi_level_per_eV_per_atom_of_its_element": {"Co 3d": 0.29, "Ir 5d": 0.31, "Ga 4s": 0.042, "Ga 4p": 0.11}}, "structure": {"cell": {"a": 4.208, "c": 12.173}, "sites": [["Co", "2a", 0, 0, 0], ["Ir", "2b", 0, 0, 0.5], ["Ir", "4e", 0, 0, 0.2478], ["Ga", "8g", 0, 0.5, 0.1214]], "relaxed_in": "r²SCAN", "starting_structure": "a calculated one from the Alexandria database"}, "ground_state": {"method": "r²SCAN", "program": "our DFT code", "energy_above_hull_meV_per_atom": 35, "magnetic_order": "antiferromagnetic"}, "notes_on_the_results": {"notes": ["Within 1.5 eV of the Fermi level the density of states, per eV and atom and averaged over about 0.1 eV, is highest (0.97) at the lower end of that range. Within 1.5 eV of the Fermi level it is lowest (0.17) at −0.50 eV."]}, "run_times": {"this_property": ["Our DFT code, r²SCAN single point with density of states (16 atoms, 294 k-points, 1,584-point k-mesh for the density of states, spin-polarised): 1.8 min on 16 vCPUs (AMD EPYC)."]}}